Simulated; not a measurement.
{"formula": "LaFe2Br8", "space_group": "Cm", "property": "effective masses", "method": {"name": "r²SCAN+U+rVV10 without spin–orbit coupling or phonons, as the bare bands' conductivity masses, averaged over each edge's carriers at 300 K", "program": "The DFT code and BoltzTraP2 26.3.1"}, "notes": ["A carrier's mass is the harmonic mean over directions.", "The distance to the next band is the least at one k-point, among the states within 0.1 eV of the edge.", "The moments are held in their order, which a real crystal may have lost at 300 K. Another order, even of nearly the same energy, can halve or double a heavy mass.", "Values are capped at 50 mₑ. A heavier mass is only rough, and the interpolation's noise can make it far too light.", "These masses can depend strongly on the U, and with the same U two codes differed by a quarter in one of our tests. Real carriers in such a crystal may hop as small polarons, which are left out.", "The remaining notes are on the crystal's structure and ground state.", "In our tests on five chlorides and bromides, the gap in r²SCAN with a U was up to 1.5 eV too narrow.", "r²SCAN+U+rVV10 can choose the wrong magnetic order, or give one to a crystal that really has none.", "With a U, an order of the d orbitals can distort a crystal far more than it really does."], "caution": "Some of these results are doubtful; see the notes after them.", "structure": {"cell": {"a": 13.937, "b": 7.876, "c": 6.675, "beta": 95.21}, "sites": [["La", "2a", 0, 0, 0], ["Fe", "2a", 0.184, 0, 0.6555], ["Fe", "2a", 0.8086, 0, 0.3871], ["Br", "2a", 0.171, 0, 0.2811], ["Br", "2a", 0.3449, 0, 0.794], ["Br", "2a", 0.6514, 0, 0.2523], ["Br", "2a", 0.8091, 0, 0.7441], ["Br", "4b", 0.0828, 0.2468, 0.7506], ["Br", "4b", 0.3974, 0.2641, 0.2755]], "relaxed_in": "r²SCAN+U+rVV10 (U = 2.5 eV on Fe)", "starting_structure": "a calculated one from the Alexandria database"}, "values": {"electron_mass_mₑ": 19, "electron_masses_by_direction_mₑ": {"along c": 11, "along b": 14, "normal to the bc plane": "over 50"}, "electron_density_of_states_mass_mₑ": 15, "effective_density_of_conduction_states_at_300_K_per_cm3": 1.4e+21, "distance_to_the_next_conduction_band_of_its_spin_eV": 0.0, "hole_mass_mₑ": 19, "hole_masses_by_direction_mₑ": {"along c": 10, "along b": 16, "normal to the bc plane": "over 50"}, "hole_density_of_states_mass_mₑ": 8.0, "effective_density_of_valence_states_at_300_K_per_cm3": 5.7e+20, "distance_to_the_next_valence_band_of_its_spin_eV": 0.22}, "ground_state": {"method": "r²SCAN+U+rVV10", "program": "dft", "energy_above_hull_meV_per_atom": 126, "magnetic_order": "antiferromagnetic"}, "notes_on_the_results": {"notes": ["Electrons: 11.4 mₑ along c, 14.2 along b and over 850 normal to the bc plane, with a harmonic mean of 18.8. Their density-of-states mass, with all bands and valleys, is 14.7 mₑ. At the edge's own wavevector, the next band of its spin lies 0.09 eV higher. Among the states within 0.1 eV of the edge, that vertical distance falls to zero.", "Holes: 10.3 mₑ along c, 16.0 along b and 440 normal to the bc plane, with a harmonic mean of 18.6. Their density-of-states mass, with all bands and valleys, is 7.98 mₑ. At the edge's own wavevector, the next band of its spin lies 0.48 eV lower. Among the states within 0.1 eV of the edge, that vertical distance falls to about 0.22 eV.", "The magnetic cell is twice as large as the crystal's primitive cell. That folds the bands, so the next band can be the same one, brought from another wavevector.", "The remaining notes are on the crystal's structure and ground state.", "The crystal's relaxation began in space group C2/m with 11 atoms in the primitive cell, and didn't keep that symmetry."], "on_the_method": {"known_error": "We have no test on magnets or on bands as narrow as its electrons' and holes', whose masses depend strongly on the functional and the U, and whose real carriers often hop as small polarons."}}, "run_times": {"this_property": ["r²SCAN+U+rVV10 single point with band energies, 4 runs (22 atoms, 60 k-points, spin-polarised): from 57 s (bands at 28 k-points) to 7.8 min (bands at 320 k-points) on 16 vCPUs (Intel Xeon), summing to 18 min.", "BoltzTraP2, band interpolation and Boltzmann transport (22 atoms, 18 bands, 132 irreducible k-points): 4 s on 4 vCPUs (AMD EPYC).", "Together these used 4.7 vCPU-hours."]}}